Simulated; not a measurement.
{"step": "Rh(EtCp)(chd)* + H* → Rh(chd)* + EtCpH*", "abbreviations": {"EtCpH": "1-ethylcyclopentadiene, C7H10", "EtCp": "ethylcyclopentadienyl, C7H9", "chd": "1,3-cyclohexadiene, C6H8"}, "face": "Rh(111)", "about": "Part of a network of reactions for the thermal atomic layer deposition of Rh on itself. The slab was cut from the crystal at rev-vdW-DF2's lattice (a = 3.811 Å), and is 6.6 Å thick, with its lowest 50% of atoms held. In rev-vdW-DF2's tests of this slab with Cl, CO and an adatom, a finer k-mesh than the energies' moved an energy of adsorption by up to 0.01 eV (0.6%), a wider cell (where the site was the same) by 0.04 eV (2.1%), and more held layers by 0.06 eV (3.0%), where the percentages are of those energies' mean size. The clean slab has no moment in rev-vdW-DF2, but r²SCAN+rVV10 has a magnetic state that is 3 meV an atom lower, which isn't used.", "method": "Plane-wave PAW DFT in our DFT code. rev-vdW-DF2 made the structures and vibrations, from starts that learned potentials proposed, and r²SCAN+rVV10, optB88-vdW and RPBE are single points on those structures. optB88-vdW is close kin to rev-vdW-DF2, so their agreement shows little, and RPBE has no dispersion, so it binds large fragments too weakly. A star marks what is adsorbed. Each fragment is alone in its cell on a clean face, where a film that grows is crowded and rough. Energies are electronic, with no zero-point energy unless they say so. The slab is Rh100, with its lowest 50 atoms held, in a cell of 1.57 nm² by 27.5 Å, with a dipole correction. Its k-mesh is 2×2 shifted for structures and 3×3 for energies, which are extrapolated from a Gaussian smearing of 0.2 eV. Each energy had a search for lower electronic states. rev-vdW-DF2's also tested for a magnet, and the other methods have spin only where it found one. Wavenumbers are with the slab held still, so by the reduced mass the stretch of a bond to one of its atoms is too low, by up to about half where that atom is much the lighter. Reactants and products are each at their lowest found, and apart, from runs that aren't among those timed here. For a metal complex that any cycle doses, a whole silane, H2, O2, O3 and N2O, that is only among the forms in which it lands from the gas. Atoms count as bonded within 1.22 times the sum of their covalent radii plus 0.1 Å, and hollows of different stacking aren't told apart.", "search": "The learned potential PET-MAD began 64 scans, and refined the lowest. Another learned potential climbed from 32 copies of the lowest tops. DFT tried 4 of the lowest paths, and a lower one may exist. Moves between sites and conformers are taken to be faster than the step. One calculator jumped between all these structures, which is the likely cause of any warning on its trajectory's energy.", "known_errors": ["Against 15 barriers of small molecules on Ru, Rh, Ir and NiAl, derived from measurements (three are those of functionals that match molecular beams, one of them RPBE), the mean absolute error was 0.41 eV (46% of the mean size) in rev-vdW-DF2, 0.50 (55%) in r²SCAN+rVV10, 0.35 (39%) in optB88-vdW and 0.16 (18%) in RPBE. On average rev-vdW-DF2 put the 7 from the gas 0.56 eV (77%) too low, the 5 splittings on the surface 0.29 eV (31%) too low and the 3 recombinations 0.28 eV (22%) too high. In rev-vdW-DF2, 29 differences between them of over 0.2 eV (0.87 on average) were 58% off, and 86% had the right sign. So rev-vdW-DF2 missed our pass mark (0.2 eV and 25%, with differences under 50% off and 85% right in sign). RPBE met it. Trends between faces are barely tested. No measured case had a halogen, a precursor or a large ligand, or was on Mo or a silicide.", "In all 26 whole reactions that were checked against tabulated enthalpies (of metal halides, carbonyls and RuO₄), all four methods put the way from the gaseous precursor to the film too far uphill, by a mean 1.6 to 1.9 eV a molecule (47% to 57% of the mean size). Their spread doesn't show this error, and how it's shared among the steps is unknown.", "A random 162 steps were searched again on PET-MAD alone, about three times as hard and from another seed. In rev-vdW-DF2 its top was over 0.1 eV lower (about 14% of a typical barrier) in 24, and that much higher in 11. Only 10 of the lower ones were converged saddles that lead to the products, and those were at most 0.5 eV lower.", "As a test of the program alone, VASP made r²SCAN+rVV10 single points on the same structures for 1099 steps of smaller fragments without spin. Its barriers differed from our DFT code's by a mean 0.004 eV (0.6% of their mean size), and by at most 0.03."], "outcome": "On the lowest proposed path DFT couldn't converge this step's saddle, so the barrier is only an estimate, which may be too high or too low. The top is no stationary point: DFT relaxed it with its reacting coordinates held where PET-MAD's path was highest, and with springs on any other bond within the adsorbate that was about to part. Its distances from the slab were held too, as a first relaxation slid away from that point or was otherwise unsound. ", "reaction_energy_eV": {"rev-vdW-DF2": -1.45, "r²SCAN+rVV10": -1.51, "optB88-vdW": -1.52, "RPBE": -1.1, "range": "0.42 eV, 30% of their mean size (0.07 eV without RPBE)", "signs": "agree"}, "in_rev-vdW-DF2": {"apart": {"Rh(EtCp)(chd)*": "C to 1 Rh (×4)", "H*": "H to 3 Rh", "Rh(chd)*": "Rh to 3 Rh", "EtCpH*": "C to 1 Rh (×4)"}, "at_the_top": {"bonds_to_the_slab_Å": {"C9–Rh(s)": [2.21], "C10–Rh(s)": [2.11], "C12–Rh(s)": [2.18], "C14–Rh(s)": [2.17], "C16–Rh(s)": [2.14], "H32–Rh(s)": [1.8, 1.81]}, "own_bonds_Å": {"C2–C6": 1.52, "C6–C9": 1.51, "C9–C10": 1.49, "C10–C12": 1.47, "Rh1–C14": 2.29, "C12–C14": 1.46, "C9–C16": 1.45, "C14–C16": 1.48, "Rh1–C18": 2.11, "Rh1–C20": 2.11, "C18–C20": 1.43, "Rh1–C22": 2.09, "C20–C22": 1.45, "C22–C24": 1.51, "C24–C27": 1.54, "Rh1–C30": 2.09, "C18–C30": 1.44, "C27–C30": 1.51}, "bader_charge_e": -0.02, "bader_charges_e": {"Rh1": 0.39, "C2": 0.02, "C6": 0.05, "C9": -0.07, "C10": -0.09, "C12": -0.11, "C14": -0.25, "C16": -0.14, "C18": -0.08, "C20": -0.08, "C22": -0.04, "C24": 0.03, "C27": 0.04, "C30": -0.05}, "work_function_eV": {"clean": 5.42, "with_it": 3.66}, "d_band_centre_of_the_bonded_atoms_when_clean_eV": -1.77, "largest_move_of_a_slab_atom_Å": 0.19, "wavenumbers_cm-1": "14 17 46 59 66 69 72 101 104 138 144 147 222 227 234 324 359 370 393 403 406 409 443 501 508 556 568 576 612 668 735 744 766 774 791 796 818 820 835 856 859 864 889 911 925 931 963 982 985 990 994 1020 1038 1051 1081 1108 1115 1152 1161 1170 1205 1214 1234 1238 1249 1284 1294 1312 1315 1348 1358 1371 1386 1391 1397 1403 1416 1428 1428 2753 2787 2814 2834 2880 2885 2914 2928 2957 3014 3017 3023 3029 3062 3067 3075 3089"}}, "notes": ["Rh(EtCp)(chd)* is taken as it lands from the gas, with no full bond from its Rh to the slab. A form with one may be much lower, and may be the one in which it lands on another face.", "Whatever has over nine atoms other than H is in a wider cell than the rest. Each energy is taken against its own cell's clean slab."], "run_times": ["a search for a fragment's poses with the learned potential PET-MAD (131 atoms): 1,600 s on 16 vCPUs (AMD EPYC).", "a search for a step's saddles with the learned potential PET-MAD (132 atoms): 6,848 s on 16 vCPUs (Intel Xeon).", "rev-vdW-DF2 search for a saddle and its ends in our DFT code, with the learned potential PET-MAD choosing the steps (132 atoms): 8,280 s on 16 vCPUs (AMD EPYC).", "rev-vdW-DF2 relaxation of a slab in our DFT code (100 atoms): 59 s on 16 vCPUs (AMD EPYC).", "rev-vdW-DF2 single point on a slab in our DFT code, with a search for lower electronic states, 3 runs (100 to 132 atoms): 39 to 1,432 s each on 16 vCPUs (AMD EPYC, Intel Xeon).", "r²SCAN+rVV10 single point on a slab in our DFT code, with a search for lower electronic states, 2 runs (100 to 132 atoms): 298 to 741 s each on 16 vCPUs (AMD EPYC, Intel Xeon).", "optB88-vdW single point on a slab in our DFT code, with a search for lower electronic states, 2 runs (100 to 132 atoms): 86 to 142 s each on 16 vCPUs (AMD EPYC).", "RPBE single point on a slab in our DFT code, with a search for lower electronic states, 2 runs (100 to 132 atoms): 68 to 88 s each on 16 vCPUs (AMD EPYC).", "searches for saddles and their ends with a learned potential, and not DFT (132 atoms): 18 s on one shared H100.", "rev-vdW-DF2 relaxation of a held top in our DFT code, with the learned potential PET-MAD choosing the steps (132 atoms): 229 s on 16 vCPUs (Intel Xeon).", "rev-vdW-DF2 force constants of an adsorbate by finite differences in our DFT code, 6 runs (132 atoms): 1,201 to 3,872 s each on 16 vCPUs (AMD EPYC, Intel Xeon)."]}